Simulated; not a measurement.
{"formula": "SnGe7Te8", "space_group": "R3m", "property": "Mössbauer parameters", "of": {"nucleus": "119Sn"}, "method": {"name": "r²SCAN+rVV10", "program": "dft", "known_error": "In our tests its isomer shifts missed 27 measured ones by 0.12 mm/s on average, and its splittings were typically a quarter off, and too large for tin(II)."}, "notes": ["The parameters are for atoms at rest. Velocities are for the γ ray of 23.87 keV. The splitting has the sign of eQVzz, for the excited level's tabulated quadrupole moment Q of −132 mb (Stone, IAEA, INDC(NDS)-0833, 2021).", "The isomer shift is against CaSnO₃ or SnO₂, from the density at the nucleus by a straight line that is fitted to the measured shifts of 27 sites. How well it ranks similar crystals hasn't been tested.", "Spin–orbit coupling is left out, which can move the gradients at and beside Sn and Te. In our tests it moved some heavy elements' by next to nothing, and Bi's in Bi₂Se₃ by over half.", "The remaining notes are on the crystal's structure and ground state.", "The ground state's two gaps alone don't show whether spin–orbit coupling has inverted the bands."], "caution": "The crystal's structure or ground state is in some doubt; see the notes after the results.", "structure": {"cell": {"a": 8.415, "c": 21.837}, "sites": [["Sn", "3a", 0, 0, 0], ["Ge", "3a", 0, 0, 0.4979], ["Ge", "9b", 0.1672, 0.8328, 0.3267], ["Ge", "9b", 0.1662, 0.8338, 0.8279], ["Te", "3a", 0, 0, 0.2611], ["Te", "3a", 0, 0, 0.7614], ["Te", "9b", 0.1619, 0.8381, 0.5923], ["Te", "9b", 0.1685, 0.8315, 0.0964]], "relaxed_in": "r²SCAN+rVV10", "starting_structure": "an ordered model of a disordered alloy, made by putting other elements into a structure from the Materials Project or the Crystallography Open Database and relaxing it with the learned potential PET-OMat"}, "values": {"sites": {"Sn": {"isomer_shift_mm_per_s": 3.31, "quadrupole_splitting_mm_per_s": 0.21, "Vzz_1e21_V_per_m2": -2.48, "asymmetry": 0, "Vzz_axis": "along c"}}}, "ground_state": {"method": "r²SCAN+rVV10", "program": "dft", "energy_above_hull_meV_per_atom": 30, "magnetic_order": "none"}, "notes_on_the_results": {"notes": ["By Löwdin's projections, Sn's valence shell holds 1.82 s and 2.07 p electrons, of which the p orbital along the axis of Vzz holds 0.72 electrons, and the two across it 0.68 each on average. These counts move charge from anions to cations, so they compare only between sites with like neighbours, and to about 0.03 electron. In our tests an imbalance of under 0.2 electron followed the gradient poorly. In a few test crystals an s electron was worth about +3.6 mm/s of shift, and a p electron −0.4.", "The remaining notes are on the crystal's structure and ground state.", "In r²SCAN+rVV10, a gap as narrow as this crystal's is often half the real one, or less."]}, "run_times": {"this_property": ["r²SCAN+rVV10 single point with electric field gradients (16 atoms, 108 k-points): 28 s on 4 vCPUs (AMD EPYC).", "r²SCAN+rVV10 single point (16 atoms, 108 k-points): 76 s on 4 vCPUs (Intel Xeon).", "Together these used 6.9 vCPU-minutes."]}}